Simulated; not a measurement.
{"formula": "C7H2BrF4NO", "space_group": "P-1", "property": "orbital make-up of the electronic states", "method": {"name": "r²SCAN+rVV10, with Löwdin's projections of the states", "program": "our DFT code", "known_error": "In our tests on 61 crystals, our DFT code and VASP agreed within 0.05 eV on a centre and 1 point on a share nine times in ten, but another choice of orbitals often changes a share by 10 to 60% of itself, and typically moves a centre by 0.1 eV, or by 0.3 for an early metal's d and 0.7 for a metal's p."}, "notes": ["Our DFT code projects the states on free atoms' orbitals, made orthogonal by Löwdin's method, and our own script averages over energy, so counts and shares are approximate.", "A shell's centre is the mean energy of the middle 80% of its filled states, over all its element's atoms, and its marks are the means around their 10% and 90% points. Its count includes its share of the bonds, so a formally empty shell has one too.", "Energies are from the valence-band top, and states are counted down to −12 eV. A shell may have gaps between its marks, so its centre is a mean and needn't be a level. Weight in a distant band can pull a mark far out, and the centre too.", "The shares of the highest filled and the lowest empty state are means over any states that are degenerate with them. Those within 0.3 eV can differ, since a flatter band nearby can outweigh that state.", "The rest of the states lies in shells that aren't named, such as most elements' outer s, or in no orbital, as between the atoms.", "These states are calculated without spin–orbit coupling, which would split Br 4p.", "The remaining notes are on the crystal's structure and ground state.", "In a crystal of molecules, the gap in r²SCAN+rVV10 was typically 35 to 45% narrower than by G₀W₀ in our tests."], "caution": "Some of these results are doubtful; see the notes after them.", "structure": {"cell": {"a": 4.198, "b": 5.9, "c": 15.21, "alpha": 81.23, "beta": 83.19, "gamma": 86.78}, "sites": [["C", "2i", 0.0266, 0.4114, 0.319], ["C", "2i", 0.0289, 0.7289, 0.1962], ["C", "2i", 0.1123, 0.2956, 0.4045], ["C", "2i", 0.1165, 0.6315, 0.2789], ["C", "2i", 0.1525, 0.3895, 0.8512], ["C", "2i", 0.1614, 0.7021, 0.7293], ["C", "2i", 0.248, 0.6071, 0.8124], ["H", "2i", 0.0148, 0.1276, 0.4292], ["H", "2i", 0.4895, 0.3458, 0.5542], ["O", "2i", 0.3502, 0.2495, 0.5285], ["N", "2i", 0.2978, 0.3858, 0.4495], ["Br", "2i", 0.2696, 0.2579, 0.9626], ["F", "2i", 0.1225, 0.9394, 0.1626], ["F", "2i", 0.2643, 0.9102, 0.6947], ["F", "2i", 0.2946, 0.7559, 0.3192], ["F", "2i", 0.4282, 0.7264, 0.8537]], "relaxed_in": "r²SCAN+rVV10", "starting_structure": "a measured one from the Crystallography Open Database"}, "values": {"filled_shells": {"C 2p": {"electrons_per_atom": 2.4, "centre_eV": -5.9, "lower_mark_eV": -10.5, "upper_mark_eV": -0.8}, "H 1s": {"electrons_per_atom": 0.5, "centre_eV": -6.74, "lower_mark_eV": -10.3, "upper_mark_eV": -2.2}, "O 2p": {"electrons_per_atom": 4.5, "centre_eV": -4.54, "lower_mark_eV": -8.7, "upper_mark_eV": -0.6}, "N 2p": {"electrons_per_atom": 3.2, "centre_eV": -4.4, "lower_mark_eV": -8.4, "upper_mark_eV": -0.6}, "Br 4p": {"electrons_per_atom": 4.9, "centre_eV": -2.58, "lower_mark_eV": -6.0, "upper_mark_eV": -1.0}, "F 2p": {"electrons_per_atom": 5.2, "centre_eV": -6.34, "lower_mark_eV": -9.6, "upper_mark_eV": -3.6}}, "shares_within_0.3_eV_of_the_valence_band_top_percent": {"C 2p": 48, "O 2p": 20, "Br 4p": 13, "N 2p": 12, "F 2p": 6, "the rest": 1}, "shares_within_0.3_eV_of_the_conduction_band_bottom_percent": {"C 2p": 61, "N 2p": 24, "O 2p": 6, "Br 4p": 3, "F 2p": 3, "the rest": 4}, "shares_of_the_highest_filled_state_percent": {"C 2p": 54, "O 2p": 14, "N 2p": 12, "Br 4p": 10, "F 2p": 8, "the rest": 2}, "shares_of_the_lowest_empty_state_percent": {"C 2p": 65, "N 2p": 20, "O 2p": 5, "Br 4p": 4, "F 2p": 3, "the rest": 4}}, "ground_state": {"method": "r²SCAN+rVV10", "program": "our DFT code", "energy_above_hull_meV_per_atom": 397, "magnetic_order": "none"}, "notes_on_the_results": {"notes": ["What a shell has below the lowest energy that is counted, as in the 2s bands of N, O and F, is left out, so its count can be short. That limit may run through a band here, so the marks and centres of C 2p and H 1s may depend on it."]}, "run_times": {"this_property": ["Our DFT code, r²SCAN+rVV10 single point with density of states (32 atoms, 90 k-points, 520-point k-mesh for the density of states): 79 s on 16 vCPUs (AMD EPYC)."]}}